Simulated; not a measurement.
{"formula": "Pd4Pt", "space_group": "I4/m", "property": "magnetic ordering temperature, exchange couplings and magnons", "method": {"name": "r²SCAN linear response, with a classical Monte Carlo", "program": "The DFT code and UppASD 6.0.2"}, "notes": ["The spins are turned slightly, with all the electrons free to relax, and the energy is mapped on E = −Σ J e·e over pairs of unit vectors, so a positive J favours parallel spins.", "The Curie–Weiss temperature is much rougher than an ordering temperature, and can have the wrong sign where couplings compete.", "A coupling's neighbours are the number of such pairs that an atom of its first site has, on average.", "The values leave out spin–orbit coupling.", "The remaining notes are on the crystal's structure and ground state.", "The magnetic orders were compared without spin–orbit coupling, which is strong on Pt, and can change which is lowest.", "r²SCAN can give a metal moments that are too large, or that the real one lacks, and can choose the wrong order."], "caution": "Some of these results are doubtful; see the notes after them.", "structure": {"cell": {"a": 6.19, "c": 3.92}, "sites": [["Pd", "8h", 0.2009, 0.3997, 0], ["Pt", "2a", 0, 0, 0]], "relaxed_in": "r²SCAN", "starting_structure": "a calculated one from the Alexandria database"}, "values": {"curie_temperature_K": 458, "mean_field_temperature_K": 570, "curie_weiss_temperature_K": 570, "model_keeps_the_order": true, "magnon_bandwidth_meV": 1000, "spin_wave_stiffness_meV_Å2": 904, "exchange_stiffness_pJ_per_m": 11, "mean_spins_with_what_they_induce_μB": {"Pd": 0.41, "Pt": 0.57}, "chief_couplings": [{"pair": "Pd–Pt", "distance_Å": 2.77, "neighbours": 3, "J_meV": 16.0}, {"pair": "Pd–Pt", "distance_Å": 3.92, "neighbours": 1, "J_meV": 1.8}, {"pair": "Pd–Pt", "distance_Å": 5.54, "neighbours": 3, "J_meV": 2.5}, {"pair": "Pd–Pd", "distance_Å": 2.77, "neighbours": 9, "J_meV": {"from": 4.8, "to": 8.4}}, {"pair": "Pd–Pd", "distance_Å": 3.92, "neighbours": 4, "J_meV": 0.7}, {"pair": "Pd–Pd", "distance_Å": 3.92, "neighbours": 1, "J_meV": -0.3}, {"pair": "Pd–Pd", "distance_Å": 4.8, "neighbours": 20, "J_meV": {"from": -0.5, "to": -0.1}}, {"pair": "Pd–Pd", "distance_Å": 5.54, "neighbours": 3, "J_meV": 3.5}, {"pair": "Pd–Pd", "distance_Å": 5.54, "neighbours": 6, "J_meV": 1.9}, {"pair": "Pt–Pt", "distance_Å": 3.92, "neighbours": 2, "J_meV": 0.8}, {"pair": "Pt–Pt", "distance_Å": 6.19, "neighbours": 4, "J_meV": -1.2}]}, "ground_state": {"method": "r²SCAN", "program": "dft", "energy_above_hull_meV_per_atom": 4, "magnetic_order": "ferromagnetic"}, "notes_on_the_results": {"notes": ["In this calculation it is a metal.", "All of one atom's couplings add up to: Pd +129, Pt +203 meV. The model fades them out between 12 and 24 Å, and each sum is of the faded ones, though the chief couplings are given whole.", "In the model this order is stable against every small turn, so no spiral, canting or other order lies lower.", "Moments this small change their size as they turn, which the model leaves out, so the temperatures may be wrong by a factor of two or more.", "The magnons are from linear spin-wave theory without anisotropy. The higher magnons would be broadened by the electrons' spin flips. The model holds these small moments at a fixed size, so its magnons may be far off.", "The response is on a k-mesh of 1,215 points, with a smearing of 0.1 eV.", "A metal's distant couplings converge slowly. In our test on 142 metals of up to 16 atoms, by the force theorem, a k-mesh 1.5 times as fine, with the couplings faded out by 36 Å, changed the mean-field temperature by a median 1%. It changed those stiffnesses and magnon speeds that we would give as values by a median 3%, and one in ten by over 14%, and it reversed the order's stability against small turns in 9 of the metals.", "The remaining notes are on the crystal's structure and ground state.", "Learned potentials relaxed some other structures of this formula and put them higher, and DFT didn't calculate them, so one may still be lower.", "Spin–orbit coupling takes the ground state's density of states at the Fermi level from 1.29 to 1.59 per eV per atom. So large a change may come from a sharp peak, and is then unreliable."]}, "run_times": {"this_property": ["r²SCAN single point (5 atoms, 180 k-points, spin-polarised, light settings): 7 s on 4 vCPUs (AMD EPYC).", "r²SCAN single point with exchange couplings (5 atoms, 1,215 k-points, spin-polarised): 5.0 min on 8 vCPUs (Intel Xeon).", "UppASD, classical Heisenberg Monte Carlo temperature scan with the model's ground state and spin waves (5 spins and 9,794 couplings per cell, supercells of some thousands of spins): 21 min on 4 vCPUs (AMD EPYC).", "Together these used 2.0 vCPU-hours."]}}